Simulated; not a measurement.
{"title": "The residual resistivity of amorphous W48B12N40", "composition, at.%": {"W": 47.9, "B": 12.1, "N": 40.0}, "series": ["The residual resistivity of amorphous W–B–N with W:B about 4:1", "The residual resistivity of amorphous W–B–N with about 40 at.% N"], "method": "The Kubo–Greenwood formula, summed by our own script on the levels and velocities of plane-wave PAW DFT in VASP 6.6.1, in r²SCAN, PBEsol and LDA, all on structures that PBEsol relaxed at 520 eV on 2×2×2 k-points. Each method has one self-consistent run on each cell, on 8 other inequivalent k-points, at 400 eV, with a Gaussian smearing of 0.1 eV and the PBE PAW datasets B, N and W. The runs have no spin, and no moments were tried. A periodic cell conducts perfectly by itself, so each one's conductivity, as a mean over directions, was summed with an added scattering rate η of 0.1 to 0.5 eV (a Lorentzian's half width), and fitted to 1/(ρ + aη) + cη. The result is the cells' mean ρ, and the extrapolation is our own. The atoms are at rest, so it leaves out phonons, as well as grain boundaries, surfaces, spin–orbit coupling and localisation beyond the cell.", "structures found by": "Three glasses of 140 atoms in a cube were quenched on the learned potential PET-MAD-XS, which has no spin, with every mass set to 40 u. Each random packing was held at 4200 K for 4 ps, cooled to 1260 K at a fixed volume, in 20 ps, and then further at zero pressure. The learned potential PET-MAD relaxed its atoms, and PBEsol then relaxed those and its volume. That is a far faster quench than any real one, and a deposited film may be less dense, differently ordered, partly crystalline or of several phases.", "our tests": "We haven't tested the size of the glass's cell, or the speed of its quench.", "lab check": "This method missed its lab check on glasses. r²SCAN (or PBEsol, for one with moments) was off by a factor of 1.5 on average, where our limit for passing is 1.35, against the measured resistivities of 14 amorphous alloys of transition metals with Si, Al or N. It was too low for 12 of them, and sevenfold too low for the richest in Si. It also put two of Ti with Si in the wrong order, among three pairs that differ only in composition. All were of two elements, only one had N, and none had Cu, Ru, Rh, Ir, B, C, O or two transition metals.", "doubts": ["Some of these results are doubtful; see the notes after them."], "results": {"r²SCAN": {"the residual resistivity, in µΩ·cm": 276, "the same from each cell alone, µΩ·cm": [278, 289, 261], "the same from η of 0.2 to 0.6 eV, µΩ·cm": 272, "states at the Fermi level, per eV and atom": 0.33}, "PBEsol": {"the residual resistivity, in µΩ·cm": 256, "the same from each cell alone, µΩ·cm": [261, 270, 237], "the same from η of 0.2 to 0.6 eV, µΩ·cm": 253, "states at the Fermi level, per eV and atom": 0.37}, "LDA": {"the residual resistivity, in µΩ·cm": 254, "the same from each cell alone, µΩ·cm": [259, 269, 235], "the same from η of 0.2 to 0.6 eV, µΩ·cm": 251, "states at the Fermi level, per eV and atom": 0.37}}, "the methods' range, as % of their mean": 8, "each element's rough share of the states at the Fermi level within the atoms' spheres, in r²SCAN, %": {"W": 88, "B": 2, "N": 10}, "the relaxed cells, in PBEsol": {"density, g/cm³": 13.5, "shortest and typical distance from an atom of the first element to the nearest of the second, Å": {"B–B": [1.67, 2.32], "B–N": [1.41, 2.75], "B–W": [2.1, 2.25], "N–N": [2.35, 2.58], "N–W": [1.77, 1.99], "W–W": [2.52, 2.69]}}, "the first cell": {"vectors, Å": [[11.87, 0.0, 0.0], [0.0, 11.87, 0.0], [0.0, 0.0, 11.87]], "atoms, Å": [["B", 5.71, 4.9, 2.07], ["B", 6.22, 11.57, 9.89], ["B", 5.38, 7.12, 5.8], ["B", 11.27, 11.73, 1.11], ["B", 5.28, 2.27, 1.0], ["B", 4.78, 9.85, 7.61], ["B", 1.13, 1.47, 3.89], ["B", 7.56, 2.92, 10.61], ["B", 4.46, 8.66, 3.48], ["B", 6.28, 5.46, 0.49], ["B", 5.52, 5.37, 6.07], ["B", 9.53, 7.06, 1.4], ["B", 11.29, 10.95, 10.63], ["B", 2.13, 10.81, 3.86], ["B", 0.81, 9.77, 2.02], ["B", 4.46, 3.34, 9.87], ["B", 7.65, 8.1, 10.35], ["N", 2.52, 0.78, 9.79], ["N", 0.01, 8.91, 4.92], ["N", 1.66, 9.11, 7.92], ["N", 0.13, 11.62, 11.69], ["N", 10.41, 4.24, 2.97], ["N", 0.73, 5.06, 1.47], ["N", 10.43, 6.2, 5.53], ["N", 9.44, 10.12, 4.38], ["N", 10.22, 9.98, 10.94], ["N", 1.17, 0.03, 3.79], ["N", 5.95, 0.03, 5.72], ["N", 10.26, 2.49, 9.89], ["N", 8.6, 11.21, 8.9], ["N", 8.24, 5.22, 4.03], ["N", 8.69, 0.48, 11.19], ["N", 2.29, 7.72, 5.35], ["N", 7.99, 0.08, 3.19], ["N", 10.21, 5.81, 10.94], ["N", 8.53, 10.0, 1.23], ["N", 1.81, 9.57, 10.87], ["N", 11.23, 3.13, 0.49], ["N", 3.01, 10.58, 4.98], ["N", 11.52, 11.19, 9.22], ["N", 2.0, 6.33, 10.81], ["N", 3.57, 4.56, 4.34], ["N", 1.14, 4.76, 5.31], ["N", 2.94, 7.9, 1.1], ["N", 0.44, 8.64, 1.21], ["N", 3.06, 5.71, 8.31], ["N", 3.38, 1.47, 6.28], ["N", 3.03, 4.01, 1.75], ["N", 0.95, 2.62, 2.92], ["N", 5.5, 9.21, 1.0], ["N", 9.79, 1.34, 7.55], ["N", 8.05, 10.4, 6.6], ["N", 4.32, 7.92, 9.63], ["N", 1.19, 3.64, 10.76], ["N", 10.66, 3.65, 6.26], ["N", 11.26, 11.47, 5.94], ["N", 10.26, 0.88, 1.35], ["N", 7.63, 3.18, 9.09], ["N", 10.43, 9.32, 7.25], ["N", 8.36, 7.68, 6.83], ["N", 0.47, 6.49, 7.11], ["N", 0.9, 2.08, 5.26], ["N", 0.01, 4.81, 8.83], ["N", 2.33, 1.35, 0.67], ["N", 11.52, 10.7, 2.1], ["N", 4.46, 1.09, 3.49], ["N", 8.76, 5.26, 7.86], ["N", 1.13, 2.59, 7.98], ["N", 7.72, 2.85, 2.85], ["N", 10.29, 1.78, 4.22], ["N", 11.72, 7.79, 9.7], ["N", 1.86, 9.61, 3.0], ["N", 7.13, 2.8, 5.89], ["W", 3.93, 0.53, 1.6], ["W", 8.6, 9.26, 8.29], ["W", 7.49, 6.4, 5.48], ["W", 8.2, 10.4, 10.89], ["W", 4.38, 3.11, 3.11], ["W", 2.53, 5.96, 0.86], ["W", 5.98, 1.9, 9.06], ["W", 11.52, 3.61, 4.33], ["W", 3.61, 9.72, 1.74], ["W", 6.72, 0.9, 11.77], ["W", 10.57, 5.29, 7.32], ["W", 8.86, 8.68, 3.01], ["W", 3.92, 8.83, 5.67], ["W", 6.25, 4.66, 9.98], ["W", 4.93, 7.16, 1.55], ["W", 5.62, 6.96, 10.8], ["W", 2.94, 9.24, 9.31], ["W", 9.94, 8.25, 5.48], ["W", 7.37, 8.33, 0.69], ["W", 6.79, 3.91, 4.33], ["W", 2.15, 11.47, 11.31], ["W", 11.13, 4.13, 10.59], ["W", 1.55, 4.71, 7.45], ["W", 9.15, 1.52, 2.76], ["W", 0.11, 6.81, 2.07], ["W", 5.07, 5.98, 3.86], ["W", 7.41, 3.51, 0.93], ["W", 1.47, 3.16, 0.77], ["W", 10.41, 11.26, 7.84], ["W", 6.69, 11.38, 7.72], ["W", 8.61, 1.36, 9.36], ["W", 6.75, 10.69, 1.83], ["W", 0.99, 7.88, 11.28], ["W", 8.22, 5.98, 11.34], ["W", 6.35, 1.29, 2.72], ["W", 4.91, 6.8, 8.01], ["W", 10.97, 1.46, 5.97], ["W", 0.4, 7.01, 5.01], ["W", 2.97, 2.03, 8.25], ["W", 9.9, 6.24, 3.63], ["W", 9.92, 7.89, 10.6], ["W", 4.5, 4.2, 0.28], ["W", 7.57, 6.13, 2.25], ["W", 4.42, 4.2, 7.81], ["W", 4.1, 11.49, 6.39], ["W", 3.3, 6.02, 5.72], ["W", 7.63, 6.76, 8.58], ["W", 11.14, 2.91, 8.15], ["W", 7.55, 10.73, 4.74], ["W", 6.54, 8.79, 6.77], ["W", 5.44, 1.94, 6.55], ["W", 9.55, 2.18, 11.83], ["W", 7.05, 4.22, 7.27], ["W", 6.47, 8.45, 4.06], ["W", 2.73, 4.66, 10.11], ["W", 5.03, 10.74, 11.55], ["W", 10.05, 4.79, 1.13], ["W", 4.83, 10.95, 3.89], ["W", 2.57, 7.54, 3.26], ["W", 0.06, 8.22, 7.89], ["W", 3.97, 1.63, 11.08], ["W", 1.81, 4.63, 3.3], ["W", 10.38, 9.04, 0.93], ["W", 4.11, 11.5, 9.11], ["W", 5.91, 9.29, 9.43], ["W", 11.37, 10.53, 4.2], ["W", 2.72, 3.18, 5.58]]}, "notes_on_the_results": {"doubts": ["Up to 21 of a cell's light atoms ended within 1.6 Å of another, and so are bonded to each other.", "A relaxation stopped early, with forces of up to 0.12 eV/Å and pressures of up to 0.0 GPa."]}, "run_times": ["melting and quenching, on the learned potential PET-MAD-XS, 3 runs (140 atoms): 1,070 to 1,313 s each on 4 vCPUs (Intel Xeon).", "relaxations with the learned potential PET-MAD, and not DFT, 3 runs (140 atoms): 55 to 106 s each on 4 vCPUs (AMD EPYC).", "PBEsol relaxation, in VASP, 8 runs (140 atoms): 845 to 3,365 s each on 32 vCPUs (AMD EPYC, Intel Xeon).", "r²SCAN single point with optical matrix elements, in VASP, 3 runs (140 atoms): 775 to 793 s each on 32 vCPUs (AMD EPYC, Intel Xeon).", "PBEsol single point with optical matrix elements, in VASP, 3 runs (140 atoms): 364 to 690 s each on 32 vCPUs (AMD EPYC).", "LDA single point with optical matrix elements, in VASP, 3 runs (140 atoms): 397 to 686 s each on 32 vCPUs (AMD EPYC)."]}